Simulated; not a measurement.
{"formula": "TeSe2", "space_group": "R-3m", "property": "Seebeck coefficient against doping and temperature", "of": {"carriers": "holes"}, "method": {"name": "Boltzmann equation at a constant relaxation time, on HSE06's bands with spin–orbit coupling, as our own script fitted them to its levels and r²SCAN's", "program": "The DFT code and BoltzTraP2 26.3.1", "known_error": "In our tests on five undoped semimetals at 300 K, it had the wrong sign in two, and missed the measured coefficients by 8 to 79 μV/K, while it gave another, Fe₂VAl, a false gap of about 1 eV. In later tests with the DFT code on ScAs and WSi₂, whose bands overlap by over 1 eV, it had the right signs, and missed their small coefficients by up to 7 μV/K. In our tests on 16 doped crystals with gaps under 1 eV in r²SCAN, it missed 66 measured coefficients by 20 μV/K in the median, and nine in ten by under 70."}, "notes": ["BoltzTraP2 interpolated the bands from 559 k-points that symmetry leaves distinct, and misses further points near the edges by about 2 meV.", "The undoped values hang on the gap, and the coefficient above all on the assumption that electrons and holes have the same relaxation time. At 300 K they hold only for a perfect crystal, since a real one's defects can outnumber so few carriers.", "Each mass is that of one parabolic band with as many holes and the same conductivity or Seebeck coefficient. Those are of the holes alone, and count the undoped crystal's own among them.", "The values without an axis are for grains of all orientations side by side.", "While one sign of carrier conducts, the coefficient depends on how the relaxation time changes with energy, and not on its length. The second set of values has scattering in proportion to the density of states, which in doped crystals missed measurements by more, nearly always falling short, and sometimes had the wrong sign.", "Doping only moves the Fermi level in the static crystal's bands, which is crude at 10²¹ per cm³. Phonon drag and polarons are left out, and whether the crystal can be so doped or so heated isn't calculated.", "The remaining notes are on the crystal's structure and ground state.", "The ground state's two gaps alone don't show whether spin–orbit coupling has inverted the bands.", "With spin–orbit coupling a gap in r²SCAN+rVV10 is usually too narrow, unless the bands are inverted, so it needn't be nearer the real one than the gap without."], "caution": "Some of these results are doubtful; see the notes after them.", "structure": {"cell": {"a": 3.937, "c": 37.108}, "sites": [["Te", "3a", 0, 0, 0], ["Te", "3b", 0, 0, 0.5], ["Se", "6c", 0, 0, 0.1217], ["Se", "6c", 0, 0, 0.2884]], "relaxed_in": "r²SCAN+rVV10", "starting_structure": "a calculated one from the Alexandria database"}, "values": {"net_doping_per_cm3": [1e+18, 1e+19, 1e+20, 1e+21], "seebeck_coefficient_microvolt_per_K": {"300 K": [492, 326, 200, 70], "600 K": [-49, 357, 297, 128], "900 K": [-51, 61, 323, 169]}, "seebeck_coefficient_with_scattering_by_density_of_states_microvolt_per_K": {"300 K": [147, 154, 52, 52], "600 K": [-190, -236, 86, 82], "900 K": [-116, -143, -146, 92]}, "seebeck_coefficient_by_axis_microvolt_per_K": {"a": {"300 K": [556, 397, 235, 72], "600 K": [-81, 356, 316, 135], "900 K": [-71, 37, 332, 177]}, "c": {"300 K": [443, 265, 147, 63], "600 K": [50, 361, 256, 109], "900 K": [32, 146, 299, 141]}}, "conductivity_over_relaxation_time_1e18_per_ohm_m_s": {"300 K": [0.054, 0.51, 4.6, 39], "600 K": [0.38, 0.51, 4.1, 36], "900 K": [1.6, 1.4, 3.8, 34]}, "conductivity_over_relaxation_time_by_axis_1e18_per_ohm_m_s": {"a": {"300 K": [0.035, 0.35, 4.2, 43], "600 K": [0.44, 0.51, 4.2, 40], "900 K": [1.9, 1.6, 4.2, 38]}, "c": {"300 K": [0.092, 0.83, 5.5, 31], "600 K": [0.28, 0.5, 3.9, 27], "900 K": [0.91, 0.91, 3.2, 24]}}, "undoped_seebeck_coefficient_microvolt_per_K": {"300 K": -242, "600 K": -108, "900 K": -61}, "undoped_seebeck_coefficient_with_scattering_by_density_of_states_microvolt_per_K": {"300 K": -365, "600 K": -172, "900 K": -112}, "undoped_seebeck_coefficient_by_axis_microvolt_per_K": {"a": {"300 K": -317, "600 K": -132, "900 K": -80}, "c": {"300 K": -59, "600 K": -22, "900 K": 20}}, "undoped_conductivity_over_relaxation_time_1e18_per_ohm_m_s": {"300 K": 0.016, "600 K": 0.44, "900 K": 1.6}, "undoped_conductivity_over_relaxation_time_by_axis_1e18_per_ohm_m_s": {"a": {"300 K": 0.017, "600 K": 0.51, "900 K": 1.9}, "c": {"300 K": 0.014, "600 K": 0.3, "900 K": 0.92}}, "undoped_carriers_of_each_sign_per_cm3": {"300 K": 4.7e+16, "600 K": 1.7e+18, "900 K": 8.3e+18}, "fermi_level_below_the_valence_band_top_eV": {"300 K": [-0.07, 0.0, 0.07, 0.19], "600 K": [-0.19, -0.11, 0.01, 0.18], "900 K": [-0.26, -0.22, -0.07, 0.15]}, "conductivity_mass_in_electron_masses": {"300 K": [0.53, 0.55, 0.61, 0.73], "600 K": [0.67, 0.67, 0.69, 0.79], "900 K": [0.76, 0.76, 0.77, 0.84]}, "seebeck_mass_in_electron_masses": {"300 K": [1.1, 1.2, 2.1, 2.4], "600 K": [2.2, 2.2, 2.3, 2.5], "900 K": [2.4, 2.4, 2.4, 2.4]}, "highest_power_factor_over_relaxation_time_1e10_W_per_m_K2_s": {"300 K": 30, "600 K": 60, "900 K": 96}, "doping_at_that_power_factor_per_cm3": {"300 K": 4e+20, "600 K": 7e+20, "900 K": 1e+21}, "seebeck_coefficient_at_that_power_factor_microvolt_per_K": {"300 K": 133, "600 K": 157, "900 K": 169}, "gap_of_these_bands_eV": 0.21}, "ground_state": {"method": "r²SCAN+rVV10", "program": "dft", "energy_above_hull_meV_per_atom": 14, "magnetic_order": "none"}, "notes_on_the_results": {"notes": ["The bands are r²SCAN's, corrected by a fit to HSE06's own levels at 58 k-points. Near the edges the fit misses a point that is left out of it by about 10 meV, on average.", "The bands have a gap of 0.21 eV, against a gap of 0.07 eV in r²SCAN with spin–orbit coupling. HSE06 was made self-consistent on a thin k-mesh, which can widen a narrow gap by about 0.05 eV.", "Within 0.3 eV of their top, the valence bands have maxima at Γ (one valley), at a point near k = (0.15, 0.02, 1.19) (2 valleys, 0.12 eV lower), at a point near k = (0.07, 0.07, 1.47) (4 valleys, 0.25 eV lower) and at a point near k = (0.07, 0.07, 1.5) (2 valleys, 0.26 eV lower). Here k is in the reciprocal axes of the conventional cell. Valleys with a barrier of under 15 meV between them count as one.", "The undoped crystal's own electrons and holes change the coefficient by 10 μV/K or more up to 10¹⁸ per cm³ at 300 K, up to 10¹⁹ at 600 K and up to 10²⁰ at 900 K, and the second set's often at heavier doping and lower temperature too. Those values, of which some even have their sign reversed, hang on the gap, and on giving electrons and holes the same relaxation time.", "The highest power factor is sought among the dopings of 10¹⁷ to 10²¹ per cm³ that give the coefficient the carriers' own sign, and leave the Fermi level within 0.5 eV of the gap. At 900 K it is still rising at one of those limits.", "The remaining notes are on the crystal's structure and ground state.", "The crystal's relaxation began in space group C2/m with 6 atoms in the primitive cell, and ended within 0.03 Å of the higher symmetry of space group R-3m.", "The crystal lies 14 meV per atom above another structure of this formula, one from the Materials Project in space group C2, whose strongest bonds, judged by their lengths, form chains.", "In r²SCAN+rVV10, a gap as narrow as this crystal's is often half the real one, or less."]}, "run_times": {"this_property": ["r²SCAN single point, 2 runs (6 atoms): 6 s (72 k-points) and 10 s (240 k-points) on 4 vCPUs (AMD EPYC).", "r²SCAN single point with band energies (6 atoms, 128 k-points, bands at 219 k-points): 10 s on 16 vCPUs (AMD EPYC).", "r²SCAN single point with band energies, 2 runs (6 atoms, 128 k-points): 5 s (bands at 15 k-points) and 6 s (bands at 21 k-points) on 4 vCPUs (AMD EPYC).", "r²SCAN+SOC single point with band energies, 7 runs (6 atoms, 120 k-points): from 10 s (bands at 10 k-points) to 36 s (bands at 134 k-points) on 16 vCPUs (Intel Xeon), summing to 2.9 min.", "Gaussian-process model of a hybrid's correction to the bands, 4 runs: 1 to 2 s each on 4 vCPUs (AMD EPYC), summing to 6 s.", "HSE06+SOC single point with band energies, 3 runs (6 atoms, 30 k-points, light settings): from 91 s to 2.9 min (both of those: bands at 14 k-points) on 16 vCPUs (Intel Xeon), summing to 6.0 min.", "BoltzTraP2, band interpolation and Boltzmann transport (6 atoms, 6 bands, 559 irreducible k-points): 7 s on 4 vCPUs (AMD EPYC).", "BoltzTraP2, band interpolation and search for valleys (6 atoms, 6 bands, 559 irreducible k-points): 6 s on 4 vCPUs (AMD EPYC).", "Together these used 2.5 vCPU-hours."]}}